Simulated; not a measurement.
{"formula": "CaCo2Si3", "space_group": "Cmcm", "property": "plasma frequency and Fermi velocity", "method": {"name": "r²SCAN", "program": "The DFT code and BoltzTraP2 26.3.1", "known_error": "In our tests on 28 metals, its plasma frequencies missed the measured ones by 13% in the median and were mostly too high, most of all in the magnets Fe and FeSn, at 1.7 and 2.6 times the measured."}, "notes": ["BoltzTraP2 interpolated the bands from 200 irreducible k-points. The sums over the Fermi surface are at 300 K, without spin–orbit coupling. The plasma frequency is Drude's, unscreened. All electrons are taken to have one mean free path λ, which isn't calculated. Correlations that make electrons heavier are left out.", "The remaining notes are on the crystal's structure and ground state.", "r²SCAN puts the magnetic metals Cr, Fe and Co too low in energy beside many of their compounds, so one that has been made can seem unstable, most of all where that element is among its competing phases."], "values": {"plasma_frequency_eV": 3.26, "rms_fermi_velocity_1e5_m_per_s": 4.34, "resistivity_times_mean_free_path_1e-16_ohm_m2": 20.6, "lowest_plasma_frequency_eV": 3.1, "highest_plasma_frequency_eV": 3.47, "resistivity_times_mean_free_path_along_best_axis_1e-16_ohm_m2": 18.1, "resistivity_times_mean_free_path_along_worst_axis_1e-16_ohm_m2": 22.4}, "structure": {"cell": {"a": 9.526, "b": 7.202, "c": 4.972}, "sites": [["Ca", "4c", 0, 0.1562, 0.25], ["Co", "8e", 0.3045, 0, 0], ["Si", "4c", 0, 0.5716, 0.25], ["Si", "8g", 0.1956, 0.7811, 0.25]], "relaxed_in": "r²SCAN", "starting_structure": "a calculated one from the Alexandria database"}, "ground_state": {"method": "r²SCAN", "program": "dft", "energy_above_hull_meV_per_atom": 9, "magnetic_order": "none"}, "notes_on_the_results": {"notes": ["The plasma frequency is 3.47 eV along a, 3.21 along b and 3.10 along c, with a root mean square of 3.26. On their own k-mesh, these sums have 0.31 states per eV and atom at the Fermi level.", "The resistivity times λ is 18.1 × 10⁻¹⁶ Ω m² along a, 22.0 along c and 22.4 along b, with a harmonic mean of 20.6."]}, "run_times": {"this_property": ["r²SCAN single point with band energies, 3 runs (12 atoms, 240 k-points): from 8 s (bands at 80 k-points) to 20 s (bands at 320 k-points) on 16 vCPUs (AMD EPYC), summing to 41 s.", "BoltzTraP2, band interpolation and Boltzmann transport, 2 runs (12 atoms, 6 bands): 3 s (80 irreducible k-points) and 3 s (200 irreducible k-points) on 4 vCPUs (AMD EPYC).", "Together these used 11 vCPU-minutes."]}}